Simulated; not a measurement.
{"formula": "In3Sn", "space_group": "Fm-3m", "property": "Mössbauer parameters", "of": {"nucleus": "119Sn"}, "method": {"name": "r²SCAN", "program": "dft", "known_error": "In our tests its isomer shifts missed 27 measured ones by 0.12 mm/s on average, and its splittings were typically a quarter off, and too large for tin(II)."}, "notes": ["The parameters are for atoms at rest. Velocities are for the γ ray of 23.87 keV.", "The isomer shift is against CaSnO₃ or SnO₂, from the density at the nucleus by a straight line that is fitted to the measured shifts of 27 sites. How well it ranks similar crystals hasn't been tested.", "The values leave out spin–orbit coupling.", "The remaining notes are on the crystal's structure and ground state.", "r²SCAN puts grey tin, the reference for Sn, about 0.1 eV per atom too far below white tin, the metal (against the real difference in Mehl et al., arXiv:2010.07168). So a metal's formation energy can be about 0.1 eV too high for each Sn atom, as our fit to measured intermetallics also finds, with a wide scatter. That changes its energy above the hull only where elemental Sn is a competing phase."], "caution": "The crystal's structure or ground state is in some doubt; see the notes after the results.", "structure": {"cell": {"a": 7.553}, "sites": [["In", "4a", 0, 0, 0], ["In", "8c", 0.25, 0.25, 0.25], ["Sn", "4b", 0.5, 0.5, 0.5]], "relaxed_in": "r²SCAN", "starting_structure": "a calculated one from the Alexandria database"}, "values": {"sites": {"Sn": {"isomer_shift_mm_per_s": 2.83, "quadrupole_splitting_mm_per_s": 0}}}, "ground_state": {"method": "r²SCAN", "program": "dft", "energy_above_hull_meV_per_atom": 74, "magnetic_order": "none"}, "notes_on_the_results": {"notes": ["By Löwdin's projections, Sn's valence shell holds 1.58 s and 2.29 p electrons. These counts move charge from anions to cations, so they compare only between sites with like neighbours, and to about 0.03 electron. In a few test crystals an s electron was worth about +3.6 mm/s of shift, and a p electron −0.4.", "The remaining notes are on the crystal's structure and ground state.", "Another structure of this formula, one from the Materials Project in space group C2/m, lies 11 meV per atom below the crystal."]}, "run_times": {"this_property": ["r²SCAN single point with electric field gradients, 2 runs (4 atoms): 12 s (15×15×15 k-mesh) and 31 s (21×21×21 k-mesh) on 4 vCPUs (Intel Xeon).", "r²SCAN single point (4 atoms, 2,000 k-points): 14 s on 4 vCPUs (Intel Xeon).", "Together these used 3.8 vCPU-minutes."]}}